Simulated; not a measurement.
{"formula": "Ca4Au3", "space_group": "R-3m", "property": "orbital make-up of the electronic states", "method": {"name": "r²SCAN, with Löwdin's projections of the states", "program": "our DFT code", "known_error": "In our tests on 61 crystals, our DFT code and VASP agreed within 0.05 eV on a centre and 1 point on a share nine times in ten, but another choice of orbitals often changes a share by 10 to 60% of itself, and typically moves a centre by 0.1 eV, or by 0.3 for an early metal's d and 0.7 for a metal's p."}, "notes": ["Our DFT code projects the states on free atoms' orbitals, made orthogonal by Löwdin's method, and our own script averages over energy, so counts and shares are approximate.", "A shell's centre is the mean energy of the middle 80% of its filled states, over all its element's atoms, and its marks are the means around their 10% and 90% points. Its count includes its share of the bonds, so a formally empty shell has one too.", "Energies are from the Fermi level, and states are counted down to −12 eV. A shell may have gaps between its marks, so its centre is a mean and needn't be a level. Weight in a distant band can pull a mark far out, and the centre too.", "Densities of states are of both spins, and are converged to about 5%, except beside narrow peaks and in dips. Those at the Fermi level are averaged over about 0.1 eV, so beside a steep edge they take in its tail.", "The rest of the states lies in shells that aren't named, such as most elements' outer s, or in no orbital, as between the atoms. Most metals' empty p shells aren't projected on, so their neighbours' counts and shares take in part of that weight.", "The empty d shell of Ca is projected on for the shares, and not for the counts.", "The d shell of Ca is wide enough to take in part of the neighbours' states, so its weight at the Fermi level can be too high.", "These states are calculated without spin–orbit coupling, which would split Au 5d."], "structure": {"cell": {"a": 5.072, "c": 25.044}, "sites": [["Ca", "6c", 0, 0, 0.1244], ["Ca", "6c", 0, 0, 0.3741], ["Au", "3a", 0, 0, 0], ["Au", "6c", 0, 0, 0.2482]], "relaxed_in": "r²SCAN", "starting_structure": "a calculated one from the Alexandria database"}, "values": {"filled_shells": {"Au 5d": {"electrons_per_atom": 9.8, "centre_eV": -4.85, "lower_mark_eV": -5.3, "upper_mark_eV": -4.3}}, "states_at_the_fermi_level_per_eV_per_atom": 0.82, "mean_states_per_eV_per_atom_in_ranges_from_the_fermi_level": {"−1.5 to 0 eV": 0.41, "−0.3 to 0 eV": 0.62, "0 to 0.3 eV": 0.78, "0 to 1.5 eV": 0.67}, "shares_at_the_fermi_level_percent": {"Ca 3d": 60, "Au 5d": 2, "the rest": 38}, "states_at_the_fermi_level_per_eV_per_atom_of_its_element": {"Ca 3d": 0.86, "Au 5d": 0.04}}, "ground_state": {"method": "r²SCAN", "program": "our DFT code", "energy_above_hull_meV_per_atom": 58, "magnetic_order": "none"}, "notes_on_the_results": {"notes": ["Within 1.5 eV of the Fermi level the density of states, per eV and atom and averaged over about 0.1 eV, is highest (0.90) at +1.15 eV. Within 1.5 eV of the Fermi level it is lowest (0.25) at −1.15 eV."]}, "run_times": {"this_property": ["Our DFT code, r²SCAN single point with density of states, 2 runs (7 atoms, 8×8×8 k-mesh, 15×15×15 k-mesh for the density of states): 20 to 26 s each on 16 vCPUs (AMD EPYC).", "Of these, the runs added for the analysis of the shells (methods run: r²SCAN) used 6.9 vCPU-minutes.", "Of these, the runs added for the analysis of the Fermi level (methods run: r²SCAN) used 5.3 vCPU-minutes.", "A calculation may also rest on runs that weren't added for it."]}}